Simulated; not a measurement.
{"formula": "Ti2AlN", "space_group": "P6_3/mmc", "property": "sound speeds, the Debye temperature, and rough estimates of the thermal conductivity", "method": {"name": "Christoffel's equation for sound, starting from the crystal as relaxed in vdW-DF-cx", "program": "VASP 6.6.1", "run_in": "vdW-DF-cx", "by_quantity": ["Debye temperature, longitudinal speed of sound, transverse speed of sound: vdW-DF-cx, from the elastic constants"], "in_general": "The elastic constants, from strained cells in the ground state's own method, give the speeds and the Debye temperature. Cahill's model gives the conductivity of a glass, and Slack's formula a rough one for the crystal, with no scattering calculated and the anharmonicity guessed from Poisson's ratio. In our test on 51 measured crystals, with r²SCAN's elastic constants, Slack's was typically off by a factor of 2.6, either way. The ground state's own program gives the stresses. Our own scripts fit the elastic constants to them, and apply the published formulas."}, "values": {"longitudinal_sound_speed_of_a_polycrystal_in_km/s": 8.66, "shear_sound_speed_of_a_polycrystal_in_km/s": 5.31, "Debye_mean_of_the_sound_speeds_in_km/s": 5.86, "highest_sound_speed_in_any_direction_in_km/s": 8.79, "lowest_sound_speed_in_any_direction_in_km/s": 4.97, "acoustic_impedance_of_a_polycrystal_in_MRayl": 38.0, "Debye_temperature_from_the_elastic_constants_in_K": 743, "least_lattice_thermal_conductivity_at_300_K_by_Cahill's_model_in_W/(m_K)": 1.42, "lattice_thermal_conductivity_at_300_K_by_Slack's_formula_in_W/(m_K)": null}, "structure": {"cell": {"a": 2.969, "c": 13.567}, "sites": [["Ti", "4f", "1/3", "2/3", 0.5853], ["Al", "2c", "1/3", "2/3", 0.25], ["N", "2a", 0, 0, 0]], "relaxed_in": "vdW-DF-cx", "starting_structure": "a calculated one from the Materials Project"}, "notes_on_the_results": {"notes": ["Sound, from the elastic constants by VASP's vdW-DF-cx: in a polycrystal 8.66 km/s lengthwise and 5.31 in shear, from a bulk modulus of 164 GPa, a shear modulus of 124 GPa and a density of 4.38 g/cm³. Its acoustic impedance is 38.0 MRayl.", "The three waves' speeds in km/s are 8.62, 5.50 and 5.38 along a; 8.25, 5.50 and 5.50 along c. Over all directions they range from 4.97 to 8.79.", "Debye temperature: 743 K, from a mean speed of 5.86 km/s, which is over the single crystal's directions and weights the slowest waves most.", "Cahill's model gives 1.42 W/(m K) at 300 K for the conductivity that its lattice would have as a glass, which is roughly the least that it could have.", "In vdW-DF-cx it is a metal, whose electrons carry and scatter heat, so Slack's estimate is left out."]}, "run_times": {"this_calculation": ["The learned potential PET-OMat, finite-difference Hessian to precondition DFT's relaxation, 4 runs (8 atoms): 10 to 14 s each on 4 vCPUs (AMD EPYC), summing to 48 s.", "VASP, vdW-DF-cx relaxation in a fixed cell for the elastic constants, 4 runs (8 atoms, 2,645 k-points, 3 steps): 7.1 to 26 min each on 16 vCPUs (AMD EPYC), summing to 65 min.", "Together these used 17 vCPU-hours."]}}